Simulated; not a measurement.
{"formula": "KNpVBr6", "space_group": "P-31c", "property": "refractive index and optical absorption", "method": {"name": "r²SCAN+U+rVV10 by independent particles, moved to HSE06's gap, without excitons, local fields, phonons or spin–orbit coupling", "program": "dft", "known_error": "We have no test on magnets, and in our tests on 54 other crystals with direct gaps over 1.2 eV, it missed the refractive index measured below the gap by 3% on average."}, "notes": ["Spin–orbit coupling, which is left out, splits a partly filled f shell, and may change the gap and this spectrum markedly.", "The onsets share the error of HSE06's gap. We have no test on such magnets, and in our tests on four magnetic dioxides of actinides HSE06 missed the measured gap by 0.3 eV on average.", "The remaining notes are on the crystal's structure and ground state.", "A partly filled 5f shell has several states in r²SCAN, and a calculation can end in one that is up to 0.1 eV per atom above the lowest, with another gap and another ranking of the magnetic orders.", "The ground state's moments on neptunium are the spins alone, without the orbital moments that spin–orbit coupling brings. The real moments on neptunium, and their order, may be quite different, or they may vanish.", "r²SCAN puts the filled 5f levels of neptunium too high and the empty ones too low, so the real gap may be much wider than r²SCAN's, as it was by 1.5 to 2 eV in our tests of three dioxides.", "With spin–orbit coupling a gap in r²SCAN+U+rVV10 is usually too narrow, so it needn't be nearer the real one than the gap without.", "r²SCAN+U+rVV10 can choose the wrong magnetic order, or give one to a crystal that really has none."], "caution": "Some of these results are doubtful; see the notes after them.", "values": {"refractive_index_at_long_wavelengths": 1.76, "electronic_permittivity": 3.11, "refractive_index_at_589_nm": 1.79, "refractive_index_at_589_nm_by_polarisation": {"across c": 1.81, "along c": 1.76}, "birefringence_at_long_wavelengths": 0.049, "birefringence_at_589_nm": 0.057, "abbe_number": 35, "onset_of_direct_absorption_at_1_per_μm_eV": 4.33, "onset_above_band_gap_eV": 0.58, "onset_of_direct_absorption_at_10_per_μm_eV": 4.97, "direct_absorption_at_589_nm_per_μm": 0, "efficiency_of_an_ideal_solar_cell_0.5_μm_thick_by_direct_absorption_percent": 0.1}, "structure": {"cell": {"a": 7.155, "c": 13.787}, "sites": [["K", "2b", 0, 0, 0], ["Np", "2c", "1/3", "2/3", 0.25], ["V", "2d", "2/3", "1/3", 0.25], ["Br", "12i", 0.0251, 0.3767, 0.6354]], "relaxed_in": "r²SCAN+U+rVV10 (U = 1 eV on V)", "starting_structure": "a calculated one from the Alexandria database"}, "ground_state": {"method": "r²SCAN+U+rVV10", "program": "dft", "energy_above_hull_meV_per_atom": 63, "magnetic_order": "antiferromagnetic"}, "notes_on_the_results": {"notes": ["Every transition is moved up by 1.82 eV, which makes the least direct gap 3.76 eV, as in HSE06. That is also its band gap, to within 0.02 eV.", "The transition across r²SCAN+U+rVV10's least direct gap is forbidden or nearly so: its Kane energy 2|p|²/m is under 0.01 eV. No transition at that point up to 3.0 eV higher has a mean Kane energy of 1 eV.", "Direct absorption that is under 1 per μm, but can still matter in a thick piece, begins at the least direct gap of 3.76 eV.", "Some polarisation reaches 1 per μm at 3.87 eV, but from 3.93 to 4.31 eV none does, and only at 4.86 eV do they all. By axis, it is first reached at 4.33 eV across c and 4.72 eV along c. In between, the strongest absorption falls back to 0.01 per μm, at 4.19 eV.", "Up to 11 eV, the mean ε₂, smoothed by 0.1 eV, has peaks of 1.6 at 5.2 eV, 0.59 at 6.2 eV, 4.5 at 8.5 eV and 4.6 at 10.0 eV.", "In a magnet one shift for all transitions is crude, and those within an ion's own shell, which colour many such crystals, are missing. Its magnetic order, with its orbitals, has less symmetry than the given structure, and so adds to any difference between polarisations. Domains, or warmth, would average that part out. With Np, spin–orbit coupling could lower the edge by anything from almost nothing to about 1.2 eV, and no value from this spectrum is corrected for that. If p, d or f levels of Np form a band edge, spin–orbit coupling mixes them, which can brighten a weak or forbidden transition, though not one that parity forbids, and can shrink the spread between polarisations. r²SCAN+U+rVV10 misplaces the f levels of Np, so the transitions from or to them are unreliable.", "The order of its spins splits polarisations that the given structure makes alike, so the spread of the onsets is unsure, and the birefringence may owe something to that order.", "A weaker band lies below the main absorption, and the onset at 1 per μm may be either's.", "The remaining notes are on the crystal's structure and ground state.", "In its magnetic order, a distortion strains the crystal by up to 0.9% and shifts atoms by up to 0.04 Å, which is averaged out in the structure that is given.", "The ground state's band edges weren't searched for again with spin–orbit coupling, so its gap with that may be too wide."]}, "run_times": {"this_property": ["HSE06 single point with band energies, 2 runs (36 atoms, 4 k-points, bands at 6 k-points, spin-polarised): 23 to 31 min each on 32 vCPUs (Intel Xeon).", "PBEsol+U single point, with its SCF unconverged (36 atoms, 2 k-points, spin-polarised): 2.6 min on 4 vCPUs (Intel Xeon).", "PBEsol+U single point, 2 runs (36 atoms, 2 k-points, spin-polarised): 67 s to 13 min each on 4 vCPUs (Intel Xeon).", "PBEsol+U search for the lowest filling of the orbitals (36 atoms, 2 k-points, spin-polarised, light settings): 3.2 min on 4 vCPUs (Intel Xeon).", "r²SCAN+U+rVV10 single point with independent-particle optics (36 atoms, 54 k-points, 276 empty bands, k·p interpolation between the k-points, spin-polarised): 2.2 h on 32 vCPUs (Intel Xeon).", "r²SCAN+U+rVV10 single point with independent-particle optics (36 atoms, 54 k-points, 1 k-point for the optics, 139 empty bands, spin-polarised): 10 min on 16 vCPUs (Intel Xeon).", "Together these used 104 vCPU-hours."]}}